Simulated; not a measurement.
{"formula": "AcGaRuO6", "space_group": "P-31c", "property": "Mössbauer parameters", "of": {"nucleus": "99Ru"}, "method": {"name": "r²SCAN", "program": "dft", "known_error": "In our tests its isomer shifts missed 11 measured ones by 0.06 mm/s on average, of a range of 1.9."}, "notes": ["The parameters are for atoms at rest. Velocities are for the γ ray of 89.4 keV. The coupling is eQVzz, for the excited level's tabulated quadrupole moment Q of +231 mb (Stone, IAEA, INDC(NDS)-0833, 2021).", "The hyperfine field rests on the calculated magnetic order, leaves out its orbital and dipolar parts, which can be as large, and isn't given as a value. In our tests on two oxides, with parallel spins, it was 0.9 and 2.9 times the measured one.", "The isomer shift is against Ru metal, from the density at the nucleus by a straight line that is fitted to the measured shifts of 11 sites. Four of those are complex ions, which we calculated in salts of our own choice. We haven't compared this nucleus's calculated couplings with measured ones.", "The gradients are those of the magnetic state, whose order, uneven filling of the orbitals or slight distortion can give a site a gradient or an asymmetry that the structure's symmetry forbids.", "The gradient at Ru depends on how its open d shell is filled, which spin–orbit coupling, left out here, can change. In our tests on four salts of Fe with nearly degenerate d orbitals, the splittings were mostly 1.6 to 3 times too large.", "The remaining notes are on the crystal's structure and ground state.", "The magnetic orders were compared without spin–orbit coupling, which is strong on Ru, and can change which is lowest.", "r²SCAN can choose the wrong magnetic order, or give one to a crystal that really has none."], "caution": "The crystal's structure or ground state is in some doubt; see the notes after the results.", "values": {"sites": {"Ru": {"isomer_shift_mm_per_s": 0.32, "quadrupole_coupling_mm_per_s": -0.98, "Vzz_1e21_V_per_m2": -12.7, "asymmetry": 0.14, "Vzz_axis": "at 75° to its shortest bond (to O)", "contact_hyperfine_field_T": null}}}, "structure": {"cell": {"a": 5.165, "c": 10.64}, "sites": [["Ga", "2c", "1/3", "2/3", 0.25], ["Ac", "2b", 0, 0, 0], ["Ru", "2d", "2/3", "1/3", 0.25], ["O", "12i", 0.0085, 0.3903, 0.6471]], "relaxed_in": "r²SCAN", "starting_structure": "a calculated one from the Alexandria database"}, "ground_state": {"method": "r²SCAN", "program": "dft", "energy_above_hull_meV_per_atom": 42, "magnetic_order": "antiferromagnetic"}, "notes_on_the_results": {"notes": ["At Ru the calculation gives a contact hyperfine field of size 32.3 T.", "By Löwdin's projections, Ru's d orbitals hold 5.87 electrons, and dxy + dx²−y² − (dxz + dyz)/2 − dz² is −0.29, with z along the axis of Vzz. These counts move charge from anions to cations, so they compare only between sites with like neighbours, and to about 0.03 electron. A positive imbalance makes Vzz more positive, but uneven p orbitals, which aren't counted, often outweigh it.", "The remaining notes are on the crystal's structure and ground state.", "In its magnetic order, a distortion strains the crystal by up to 2.4% and shifts atoms by up to 0.08 Å, which is averaged out in the structure that is given.", "The ground state's band edges weren't searched for again with spin–orbit coupling, so its gap with that may be too wide.", "Without a U, the gap in r²SCAN of a compound with moments on an open d shell can be several times too narrow."]}, "run_times": {"this_property": ["r²SCAN single point with electric field gradients (36 atoms, 90 k-points, spin-polarised): 1.9 min on 16 vCPUs (Intel Xeon).", "r²SCAN single point (36 atoms, 90 k-points, spin-polarised): 2.7 min on 16 vCPUs (Intel Xeon).", "Together these used 72 vCPU-minutes."]}}